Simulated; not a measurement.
{"formula": "SrGaPO", "space_group": "P6_3mc", "property": "Seebeck coefficient against doping and temperature", "of": {"carriers": "electrons"}, "method": {"name": "Boltzmann equation at a constant relaxation time, on r²SCAN's bands with spin–orbit coupling", "program": "The DFT code and BoltzTraP2 26.3.1", "known_error": "In our only tests with gaps over 1 eV in r²SCAN, on three oxides and TiCoSb, whose gaps reach 2.2 eV, it fell short of all 14 measured coefficients, typically by a third. Our checks add no k-points between the lines that a note describes, so a value can occasionally be off by several times what they show, above all where many bands cross near an edge, as in a supercell."}, "notes": ["Each mass is that of one parabolic band with as many electrons and the same conductivity or Seebeck coefficient.", "The values without an axis are for grains of all orientations side by side.", "While one sign of carrier conducts, the coefficient depends on how the relaxation time changes with energy, and not on its length. The second set of values has scattering in proportion to the density of states, which in doped crystals missed measurements by more, nearly always falling short, and sometimes had the wrong sign.", "The highest power factor is sought among the dopings of 10¹⁷ to 10²¹ per cm³ that give the coefficient the carriers' own sign, and leave the Fermi level within 0.5 eV of the gap.", "Doping only moves the Fermi level in the static crystal's bands, which is crude at 10²¹ per cm³. Phonon drag and polarons are left out, and whether the crystal can be so doped or so heated isn't calculated.", "The remaining notes are on the crystal's structure and ground state.", "The gap in r²SCAN is typically 20 to 30% too narrow, by our tests."], "values": {"net_doping_per_cm3": [1e+18, 1e+19, 1e+20, 1e+21], "seebeck_coefficient_microvolt_per_K": {"300 K": [-534, -338, -160, -43], "600 K": [-632, -434, -242, -83], "900 K": [-685, -487, -291, -117]}, "seebeck_coefficient_with_scattering_by_density_of_states_microvolt_per_K": {"300 K": [-478, -283, -114, -25], "600 K": [-576, -378, -192, -51], "900 K": [-631, -433, -240, -77]}, "seebeck_coefficient_by_axis_microvolt_per_K": {"a": {"300 K": [-535, -339, -161, -43], "600 K": [-633, -435, -243, -84], "900 K": [-686, -488, -292, -118]}, "c": {"300 K": [-524, -328, -149, -35], "600 K": [-616, -418, -227, -65], "900 K": [-663, -465, -269, -88]}}, "conductivity_over_relaxation_time_1e18_per_ohm_m_s": {"300 K": [0.091, 0.91, 9.1, 89], "600 K": [0.091, 0.91, 9.1, 87], "900 K": [0.089, 0.89, 8.9, 85]}, "conductivity_over_relaxation_time_by_axis_1e18_per_ohm_m_s": {"a": {"300 K": [0.13, 1.3, 13, 130], "600 K": [0.13, 1.3, 13, 120], "900 K": [0.13, 1.3, 13, 120]}, "c": {"300 K": [0.018, 0.18, 1.8, 14], "600 K": [0.017, 0.17, 1.6, 13], "900 K": [0.015, 0.15, 1.5, 12]}}, "fermi_level_above_the_conduction_band_bottom_eV": {"300 K": [-0.09, -0.03, 0.05, 0.25], "600 K": [-0.24, -0.12, 0.01, 0.24], "900 K": [-0.42, -0.24, -0.05, 0.22]}, "conductivity_mass_in_electron_masses": {"300 K": [0.31, 0.31, 0.31, 0.32], "600 K": [0.31, 0.31, 0.31, 0.32], "900 K": [0.32, 0.32, 0.32, 0.33]}, "seebeck_mass_in_electron_masses": {"300 K": [1.4, 1.4, 1.4, 1.4], "600 K": [1.5, 1.5, 1.5, 1.5], "900 K": [1.5, 1.5, 1.5, 1.5]}, "highest_power_factor_over_relaxation_time_1e10_W_per_m_K2_s": {"300 K": 25, "600 K": 69, "900 K": 120}, "doping_at_that_power_factor_per_cm3": {"300 K": 2e+20, "600 K": 4e+20, "900 K": 7e+20}, "seebeck_coefficient_at_that_power_factor_microvolt_per_K": {"300 K": -111, "600 K": -136, "900 K": -145}, "gap_of_these_bands_eV": 2.35}, "structure": {"cell": {"a": 3.932, "c": 11.705}, "sites": [["Sr", "2b", "1/3", "2/3", 0], ["Ga", "2a", 0, 0, 0.2289], ["P", "2b", "1/3", "2/3", 0.2979], ["O", "2a", 0, 0, 0.0703]], "relaxed_in": "r²SCAN", "starting_structure": "a guess, made by putting other elements into another crystal's structure, and relaxing or resizing it with learned potentials"}, "ground_state": {"method": "r²SCAN", "program": "dft", "energy_above_hull_meV_per_atom": 0, "magnetic_order": "none"}, "notes_on_the_results": {"notes": ["The bands have a gap of 2.35 eV, against a gap of 2.38 eV without spin–orbit coupling.", "Within 0.3 eV of their bottom, the conduction bands have minima at M (3 valleys), at Γ (one valley, 0.04 eV higher), at Γ (one valley, 0.09 eV higher) and at L (3 valleys, in one spin–orbit branch, 0.18 eV higher). Valleys with a barrier of under 15 meV between them count as one. Where the coupling parts the spins, a valley that is named for a point may lie beside it. Where two bands cross, the interpolation can make the crossing look like a valley.", "The sums count the calculated bands' states within 1.2 eV of the band edges, with BoltzTraP2's limit on the Fermi function's argument (fd._FD_XMAX) set to 60. For the second set, our script finds the mean squared velocity at each energy in bins of 0.005 meV, on up to eight randomly shifted k-meshes.", "BoltzTraP2 interpolated the bands from 252 k-points that symmetry leaves distinct, and misses further points near the edges by about 3 meV. The crystal's lattice planes lie up to 11.7 Å apart, so each k-point near a band edge was put on a line of 16 across the zone, at right angles to those planes. As a check, the sums were repeated with lines of half as many, and with a Fourier series that is smoother from one line to the next, each time with other random shifts. That changes the given tables of Seebeck coefficients and conductivities by 2% or less, with a coefficient's size taken as at least 86 μV/K and at most 500."]}, "run_times": {"this_property": ["r²SCAN+SOC single point with band energies, 3 runs (8 atoms, 72 k-points): from 11 s (bands at 42 k-points) to 20 s (bands at 82 k-points) on 16 vCPUs (AMD EPYC), summing to 47 s.", "r²SCAN+SOC single point with band energies (8 atoms, 72 k-points, bands at 84 k-points): 73 s on 4 vCPUs (Intel Xeon).", "BoltzTraP2, band interpolation and Boltzmann transport, 3 runs (8 atoms, 16 bands): from 21 s to 26 s (both of those: 252 irreducible k-points) on 4 vCPUs (AMD EPYC), summing to 71 s.", "BoltzTraP2, band interpolation and search for valleys (8 atoms, 16 bands, 174 irreducible k-points): 6 s on 4 vCPUs (AMD EPYC).", "Together these used 23 vCPU-minutes."]}}